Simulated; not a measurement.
{"formula": "ZrNiP2", "space_group": "P4/nmm", "property": "optical response and colour of a metal", "method": {"name": "r²SCAN", "program": "dft", "known_error": "In our tests on 21 metals, its reflectance near 633 nm missed the measured one by 4 percentage points in the median, but by 19 to 28 in copper, TiN and AuAl₂, and in an earlier test by 38 in VN."}, "notes": ["The spectrum is that of independent particles, without local fields or spin–orbit coupling. The free electrons' damping isn't calculated, but taken as 0.1 eV. The transitions between bands are smeared by 0.1 eV, and their lifetimes, which would smooth peaks and dips, are left out.", "A reflectance is a flat surface's at normal incidence, and the colour is that of its mirror reflection in daylight. They and ε are means over polarisations. The film is free-standing and has that mean ε, and the sunlight is AM1.5G. The sphere is far smaller than the wavelength, and a value for a range is a mean over photon energy.", "The lowest plasmon is taken as the first energy at which ε₁ rises through zero with an ε₂ under 2, or under 5 if that zero is sharp. The strongest peak of energy loss can lie far higher. Over 8 eV ε₁ often grazes zero, so the plasmon can be many eV wide, and another zero could have counted. Its energy hasn't been tested against measurement."], "values": {"unscreened_plasma_energy_of_free_electrons_eV": 3.91, "least_unscreened_plasma_energy_over_polarisations_eV": 2.25, "polarisation_of_plasmon_and_onset": "across c", "lowest_plasmon_eV": 20.18, "interband_onset_eV": null, "reflectance_percent": {"450 nm": 52, "550 nm": 54, "633 nm": 56, "650 nm": 57}, "permittivity_at_633_nm": {"ε1": -0.44, "ε2": 22}, "interband_ε2": {"0.5 eV": 60, "0.75 eV": 53, "1 eV": 49, "1.25 eV": 34, "1.5 eV": 29, "2 eV": 21, "3 eV": 17, "5 eV": 9.9}, "plasmonic_quality_−ε1/ε2_at_633_nm": 0.02, "colour_CIELAB": {"L*": 79, "a*": 0, "b*": 2, "C*": 2}, "sunlight_absorbed_by_an_opaque_piece_percent": 40, "daylight_through_a_10_nm_film_percent": 21, "width_of_hyperbolic_range_eV": 0.0, "absorption_of_a_small_sphere_in_water_um2_per_um3": {"400 to 700 nm": 13, "700 to 1350 nm": 4.3}, "mean_interband_ε2_from_800_to_2500_nm": 44}, "structure": {"origin_choice": 2, "cell": {"a": 3.597, "c": 8.942}, "sites": [["Zr", "2c", 0.25, 0.25, 0.2695], ["Ni", "2a", 0.75, 0.25, 0], ["P", "2b", 0.75, 0.25, 0.5], ["P", "2c", 0.25, 0.25, 0.8469]], "relaxed_in": "r²SCAN", "starting_structure": "a calculated one from the Materials Project"}, "ground_state": {"method": "r²SCAN", "program": "dft", "energy_above_hull_meV_per_atom": 25, "magnetic_order": "none"}, "notes_on_the_results": {"notes": ["The free electrons' plasma energy is 3.91 eV (4.5 across c and 2.3 along c). The plasmon is given for light polarised across c, where the crystal conducts best. That polarisation's ε₁ first rises through zero at 2.06 eV, but with an ε₂ of 21 that is too damped to count as a plasmon. The lowest zero that is sharp, or has little loss, is the plasmon at 20.18 eV.", "For light polarised across c, the ε₂ of the transitions between bands is already over 1 at 0.3 eV, the lowest energy that is looked at, so no onset is given. A clear window, in which it stays under 1 just above the plasmon, is looked for only where the plasmon lies under 5 eV.", "At 633 nm, by axis, ε is −1.7 + 21i across c and 2.1 + 23i along c.", "The absorption of a small sphere of it in water has no strong, clear peak between 0.5 and 5 eV, but rises to 50 μm² per μm³ by 5 eV. The sphere's plasmon needs ε₁ near −3.5 and a small ε₂.", "From 0.3 eV, the lowest energy that is looked at, to 2.06 eV, ε₁ is negative for one polarisation and positive for another, and that is the widest of several such stretches. But to count as hyperbolic it has to be larger in size than ε₂ in both, and no such range is 0.05 eV wide. Within that stretch it comes nearest at 0.38 eV, where ε is −80 + 104i across c and 26 + 73i along c."]}, "run_times": {"this_property": ["r²SCAN single point with independent-particle optics (8 atoms, 486 k-points, 56 empty bands): 17 min on 4 vCPUs (AMD EPYC 7R43)."]}}